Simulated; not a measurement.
{"formula": "FeCoPt2", "space_group": "I4/mmm", "property": "magnetic ground state among collinear orders", "method": {"name": "r²SCAN", "program": "dft", "known_error": "On metals of V to Ni other than oxides and halides in our tests, it told rightly whether a magnet has a net moment or is an antiferromagnet in 82 of 96, made strong magnets' net moments 14% too large on average, and gave moments to 13 of 22 that have no magnetic order. Its competing phases and elements may have used any of our builds. Put on one zero, their energies agreed within 0.13 meV per atom in nine of ten, but about one magnetic run in fifty ended in another state."}, "notes": ["The moments are spins alone, and a site's is that within a sphere whose radius is about 0.4 of its atom's shortest bond.", "The values with spin–orbit coupling rest on a further run, with no atom moved and the spins started along c. All the others leave it out.", "Moments that are too large can reverse the polarisation's sign, as they do in iron.", "In our tests r²SCAN made most magnetic metals' net moments too large, a few by over half. A weak moment can be several times too large, and even a large one may not be real."], "caution": "Some of these results are doubtful; see the notes after them.", "values": {"magnetic_order": "ferromagnetic", "kind_of_order_is_decided_in_this_method": true, "net_moment_μB_per_formula_unit": 5.99, "magnetisation_T": 1.28, "site_moments_μB": {"Fe": 3.38, "Co": 2.13, "Pt": 0.38}, "spin_polarisation_at_fermi_level_percent": -34, "with_spin_orbit": {"sizes_of_spin_moments_μB": {"Fe": 3.37, "Co": 2.12, "Pt": 0.38}, "net_spin_moment_μB_per_formula_unit": 5.97}, "without_it_on_the_same_k_points": {"sizes_of_spin_moments_μB": {"Fe": 3.38, "Co": 2.13, "Pt": 0.39}, "net_spin_moment_μB_per_formula_unit": 6.0}, "list_of_orders": [{"order": "parallel spins", "energy_meV_per_magnetic_atom": 0}, {"order": "spins opposed in none of the Co–Fe pairs at 2.71 Å, half at 3.72 Å and none of the Fe–Fe pairs at 3.83 Å", "energy_meV_per_magnetic_atom": 29}, {"order": "spins opposed in none of the Co–Fe pairs at 2.71 Å, all at 3.72 Å and none of the Fe–Fe pairs at 3.83 Å", "energy_meV_per_magnetic_atom": 37}, {"order": "Co opposed to Fe (spins opposed in all of the Co–Fe pairs at 2.71 Å, all at 3.72 Å and none of the Fe–Fe pairs at 3.83 Å)", "energy_meV_per_magnetic_atom": 154}]}, "structure": {"cell": {"a": 3.83, "c": 7.447}, "sites": [["Fe", "2a", 0, 0, 0], ["Co", "2b", 0, 0, 0.5], ["Pt", "4d", 0, 0.5, 0.25]], "relaxed_in": "r²SCAN", "starting_structure": "a calculated one from the Alexandria database"}, "ground_state": {"method": "r²SCAN", "program": "dft", "energy_above_hull_meV_per_atom": 0}, "notes_on_the_results": {"notes": ["By their coarse meshes of k-points, the list's energies can be several meV off.", "The polarisation is averaged over about 0.1 eV, and is negative since it favours the minority spin.", "This is the lowest state found from 13 collinear starts. The list's distances and energies, per Fe or Co atom, are from rougher runs with fewer k-points, on the structure relaxed from parallel spins. With the two compared states relaxed and with the full k-points, the best other state (spins opposed in none of the Co–Fe pairs at 2.71 Å, all at 3.72 Å and none of Fe–Fe at 3.83 Å) lies 22 meV per Fe or Co atom higher. The list leaves out further states, from +110 up.", "The best other state, which lay at +37 meV per Fe or Co atom in the rougher runs, has relaxed into a structure that differs from the ground state's by a strain of up to 2.6%. A start with parallel spins that is relaxed from there reaches no clearly lower form."]}}